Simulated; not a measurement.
{"formula": "FePt6Zn", "space_group": "P4/mmm", "property": "Bader charges", "method": {"name": "r²SCAN, with Bader's analysis of the density", "program": "our DFT code", "known_error": "In our tests on over 100 crystals, our DFT code's and VASP's mean charges of an element differed by 0.01 e in the median, and by about 0.3 e at most, in perchlorates, where our DFT code's match a calculation with all the electrons."}, "notes": ["A Bader charge is not an oxidation state: in a salt it's usually smaller, and in an alloy it also counts how the atoms share the space.", "Our own script averages the atoms' charges, and gives any maximum of the density on a bond between two like atoms of a non-metal or metalloid to those atoms.", "Electrons between the atoms, as in an electride, count as an atom's unless the density has a maximum there.", "The values leave out spin–orbit coupling.", "The remaining notes are on the crystal's structure and ground state.", "r²SCAN can give a metal moments that are too large, or that the real one lacks, and can choose the wrong order."], "values": {"mean_charges_e": {"Fe": 1.06, "Pt": -0.31, "Zn": 0.8}, "mean_basin_volumes_Å3": {"Fe": 9.4, "Pt": 16.4, "Zn": 9.8}}, "structure": {"cell": {"a": 3.895, "c": 7.759}, "sites": [["Fe", "1a", 0, 0, 0], ["Pt", "1c", 0.5, 0.5, 0], ["Pt", "1d", 0.5, 0.5, 0.5], ["Pt", "4i", 0, 0.5, 0.2468], ["Zn", "1b", 0, 0, 0.5]], "relaxed_in": "r²SCAN", "starting_structure": "a calculated one from the Open Quantum Materials Database"}, "ground_state": {"method": "r²SCAN", "program": "our DFT code", "energy_above_hull_meV_per_atom": 0, "magnetic_order": "ferromagnetic"}, "run_times": {"this_property": ["Our DFT code, r²SCAN single point with Bader charges (8 atoms, 800 k-points, spin-polarised): 84 s on 4 vCPUs (AMD EPYC)."]}}